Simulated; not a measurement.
{"formula": "Ba4Cu", "space_group": "Pm-3m", "property": "Bader charges", "method": {"name": "r²SCAN, with Bader's analysis of the density", "program": "our DFT code", "known_error": "In our tests on over 100 crystals, our DFT code's and VASP's mean charges of an element differed by 0.01 e in the median, and by about 0.3 e at most, in perchlorates, where our DFT code's match a calculation with all the electrons."}, "notes": ["Sites are numbered by element in the order of the structure's list, and are given only where an element's atoms differ by 0.05 e or more.", "A Bader charge is not an oxidation state: in a salt it's usually smaller, and in an alloy it also counts how the atoms share the space.", "Our own script averages the atoms' charges, and gives any maximum of the density on a bond between two like atoms of a non-metal or metalloid to those atoms.", "Electrons between the atoms, as in an electride, count as an atom's unless the density has a maximum there."], "caution": "The crystal's structure or ground state is in some doubt; see the notes after the results.", "values": {"mean_charges_e": {"Ba": 0.4, "Cu": -1.59}, "charges_of_unlike_sites_e": {"Ba1": -0.3, "Ba2": 0.63}, "mean_basin_volumes_Å3": {"Ba": 57.8, "Cu": 46.7}}, "structure": {"cell": {"a": 6.525}, "sites": [["Ba", "1a", 0, 0, 0], ["Ba", "3c", 0, 0.5, 0.5], ["Cu", "1b", 0.5, 0.5, 0.5]], "relaxed_in": "r²SCAN", "starting_structure": "a calculated one from the Alexandria database"}, "ground_state": {"method": "r²SCAN", "program": "our DFT code", "energy_above_hull_meV_per_atom": 57, "magnetic_order": "none"}, "notes_on_the_results": {"notes": ["The remaining notes are on the crystal's structure and ground state.", "Another structure of this formula, one from Alexandria in space group Cmce, lies 32 meV per atom below the crystal."]}, "run_times": {"this_property": ["Our DFT code, r²SCAN single point with Bader charges (5 atoms, 500 k-points): 9 s on 4 vCPUs (AMD EPYC)."]}}